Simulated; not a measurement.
{"formula": "C8H5F3N2O", "space_group": "P-1", "property": "effective masses", "method": {"name": "r²SCAN+rVV10 without spin–orbit coupling or phonons, as the bare bands' conductivity masses, averaged over each edge's carriers at 300 K", "program": "The DFT code and BoltzTraP2 26.3.1"}, "notes": ["A carrier's mass is the harmonic mean over directions.", "The distance to the next band is the least at one k-point, among the states within 0.1 eV of the edge.", "Coordinates of k are in the reciprocal axes of the conventional cell.", "The remaining notes are on the crystal's structure and ground state.", "In a crystal of molecules, the gap in r²SCAN+rVV10 was typically 35 to 45% narrower than by G₀W₀ in our tests."], "structure": {"cell": {"a": 7, "b": 7.109, "c": 8.31, "alpha": 106.2, "beta": 93.53, "gamma": 107.46}, "sites": [["C", "2i", 0.0173, 0.251, 0.0324], ["C", "2i", 0.0531, 0.2595, 0.3267], ["C", "2i", 0.0906, 0.2991, 0.8891], ["C", "2i", 0.1377, 0.3002, 0.1877], ["C", "2i", 0.1542, 0.8365, 0.6924], ["C", "2i", 0.1985, 0.8545, 0.9888], ["C", "2i", 0.2603, 0.897, 0.5565], ["C", "2i", 0.3645, 0.4043, 0.2096], ["H", "2i", 0.1453, 0.2991, 0.4483], ["H", "2i", 0.1702, 0.8108, 0.4318], ["H", "2i", 0.2867, 0.0626, 0.5779], ["H", "2i", 0.4077, 0.8751, 0.5619], ["H", "2i", 0.4243, 0.9639, 0.8578], ["O", "2i", 0.316, 0.9163, 0.1246], ["N", "2i", 0.1423, 0.3399, 0.7696], ["N", "2i", 0.2688, 0.8888, 0.8445], ["F", "2i", 0.4096, 0.6099, 0.2418], ["F", "2i", 0.4412, 0.3327, 0.0702], ["F", "2i", 0.4621, 0.3741, 0.3391]], "relaxed_in": "r²SCAN+rVV10", "starting_structure": "a measured one from the Crystallography Open Database"}, "values": {"electron_mass_mₑ": 7.8, "electron_masses_by_direction_mₑ": {"at 12° from [110]": 3.3, "at 17° from the normal to the ab plane": 18, "at 12° from [1−10]": 42}, "electron_density_of_states_mass_mₑ": 11, "effective_density_of_conduction_states_at_300_K_per_cm3": 8.7e+20, "conduction_bottom_at": "near k = (0.23, 0.32, −0.03)", "distance_to_the_next_conduction_band_eV": 0.01, "hole_mass_mₑ": 3.5, "hole_masses_by_direction_mₑ": {"at 5° from [011]": 2.2, "at 16° from [1−11]": 3.9, "at 11° from the normal to the bc plane": 6.6}, "hole_density_of_states_mass_mₑ": 3.3, "effective_density_of_valence_states_at_300_K_per_cm3": 1.5e+20, "valence_top_at": "zone-boundary point k = (0, 0.5, −0.5)", "distance_to_the_next_valence_band_eV": 0.42}, "ground_state": {"method": "r²SCAN+rVV10", "program": "dft", "energy_above_hull_meV_per_atom": 266, "magnetic_order": "none"}, "notes_on_the_results": {"notes": ["The remaining notes are on the crystal's structure and ground state.", "Its volume ends 10% smaller and its cell's b ends 6% shorter than in the measured structure from which it began. The calculation leaves out thermal and zero-point expansion."], "on_the_method": {"known_error": "We have no test on crystals of molecules or on bands as narrow as its electrons' and holes', whose masses depend strongly on the functional, and whose real carriers often hop as small polarons."}}, "run_times": {"this_property": ["r²SCAN+rVV10 single point with band energies, 5 runs (38 atoms, 36 k-points): from 9 s (bands at 1 k-point) to 28 s (bands at 320 k-points) on 16 vCPUs (AMD EPYC), summing to 1.7 min.", "BoltzTraP2, band interpolation and Boltzmann transport (38 atoms, 4 bands, 340 irreducible k-points): 4 s on 4 vCPUs (AMD EPYC).", "Together these used 27 vCPU-minutes."]}}